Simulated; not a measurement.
{"formula": "NaCuO2", "space_group": "C2/m", "property": "relaxed structure and formation energy", "method": {"name": "r²SCAN", "program": "dft", "known_error": "On oxides and halides in our tests, it missed measured formation enthalpies by 0.07 eV per atom and volumes by 1% on average. Its competing phases and elements may have used one too. Put on one zero, their energies agreed within 0.13 meV per atom in nine of ten, but about one magnetic run in fifty ended in another state."}, "notes": ["A learned potential took the relaxation's first steps, and DFT finished it. No distortion of lower symmetry was looked for, except any that an order of spins or orbitals brings, so the crystal may be unstable against one.", "The hull is built from a list of measured and predicted phases of these elements, in the same method. Most of those were relaxed by a learned potential and then loosely by DFT, which in a few left the potential's cell as it was.", "In our tests the cohesive energies of 22 transition metals missed by 0.4 eV per atom on average, and a compound carries its elements' errors in proportion.", "The formation energy is relative to bcc Na, fcc Cu and O₂ molecules.", "In our tests on oxides and fluorides of Cu or Ag that is beyond divalent, the gap in r²SCAN was typically 45 to 65% narrower than HSE06's, which may itself be too wide."], "structure": {"cell": {"a": 6.387, "b": 2.729, "c": 6.167, "beta": 122.13}, "sites": [["Na", "2a", 0, 0, 0], ["Cu", "2d", 0, 0.5, 0.5], ["O", "4i", 0.1589, 0, 0.727]], "relaxed_in": "r²SCAN", "before_relaxation": {"source": "a measured one from the Crystallography Open Database", "space_group": "C2/m", "cell": {"a": 6.351, "b": 2.747, "c": 6.103, "beta": 120.77}, "sites": [["Na", "2a", 0, 0, 0], ["Cu", "2d", 0, 0.5, 0.5], ["O", "4i", 0.1666, 0, 0.7227]]}}, "values": {"formation_energy_eV_per_atom": -1.158, "energy_above_hull_meV_per_atom": 0, "cohesive_energy_eV_per_atom": 3.82, "band_gap_eV": 0.86, "gap_is_direct": false, "least_direct_gap_eV": 1.3, "density_g_per_cm3": 4.32, "volume_Å3_per_atom": 11.38, "magnetic_order": "none", "dimensions_of_bonding": 3, "is_polar": false, "nearest_neighbours_Å": {"Cu–O": 1.83, "Na–O": 2.35}, "neighbours": {"Na": "6 O (4 at 2.35 and 2 at 2.38 Å) [NaO₆ octahedron, angles 71 to 109°]", "Cu": "4 O at 1.83 Å [CuO₄ square, angles 83 to 97°]", "O": "2 Cu at 1.83 Å (97° apart) and 3 Na (2 at 2.35 and 1 at 2.38 Å)"}, "shortest_distances_of_other_pairs_Å": {"Na–Na": 2.73, "Cu–Cu": 2.73, "Na–Cu": 3.04}, "lowest_mixture_of_other_formulas": [{"formula": "Na7Cu7O13", "space_group": "P1", "share_of_atoms": 0.964, "formation_energy_eV_per_atom": -1.113, "structure_is_from": "the Materials Project"}, {"formula": "O2", "space_group": "C2/m", "share_of_atoms": 0.036, "formation_energy_eV_per_atom": -0.028, "structure_is_from": "the Materials Project"}], "energy_above_that_mixture_meV_per_atom": -83}, "measured": ["Measured at an unlisted temperature: a = 6.351 Å, b = 2.747 Å, c = 6.103 Å and β = 120.77° (Brese et al., Journal of Solid State Chemistry, 1989; COD 1529687). The relaxed volume is 0.5% smaller. In the measured cell, the relaxed fractional coordinates put every atom within 0.07 Å of its measured place.", "Measurements find no magnetic order (diamagnetic; quoted by Khomskii, arXiv:cond-mat/0101164, 2001).", "Measured: volume 11.45 Å³/atom (diffraction).", "Measured: volume 11.44 Å³/atom (diffraction)."], "notes_on_the_results": {"notes": ["Through its 6 O, Na shares edges with 6 Na and 2 Cu, and corners with 8 Cu. Through its 4 O, Cu shares edges with 2 Na and 2 Cu, and corners with 8 Na.", "Another structure of this formula, one from the Materials Project in space group Cmcm, lies 9 meV per atom above the crystal.", "The relaxed crystal is itself among the listed phases, one from the Materials Project, and the Materials Project or the COD lists a sample in its space group.", "No lower state came from starting with parallel or opposed spins.", "The band gap is indirect, from the zone-boundary point k = (0, 0, 0.5) to a point near k = (0, 0.28, 0.5). The least direct gap lies at a point near k = (0, 0.34, 0.5). Here k is in the reciprocal axes of the conventional cell."]}, "run_times": {"relaxation_and_ground_state": ["r²SCAN single point, 4 runs: from 3 s (4 atoms, 144 k-points, light settings) to 7 s (4 atoms, 882 k-points) on 4 vCPUs (AMD EPYC), summing to 21 s.", "r²SCAN relaxation (4 atoms, 225 k-points, 7 steps): 7 s on 4 vCPUs (AMD EPYC).", "r²SCAN single point with band energies, 2 runs (4 atoms, 480 k-points): 5 s (bands at 48 k-points) and 11 s (bands at 692 k-points) on 4 vCPUs (AMD EPYC).", "Together these used 2.9 vCPU-minutes."]}}